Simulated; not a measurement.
{"formula": "CsYbAlTe3", "space_group": "Cmcm", "property": "relaxed structure and formation energy", "method": {"name": "r²SCAN+rVV10", "program": "our DFT code", "known_error": "On compounds with a large volume per atom in our tests, it missed measured formation enthalpies by 0.06 eV per atom and volumes by 1.7% on average. Its competing phases and elements may have used any of our builds. Put on one zero, their energies agreed within 0.13 meV per atom in nine of ten, but about one magnetic run in fifty ended in another state."}, "notes": ["A learned potential took the relaxation's first steps, and DFT finished it. No distortion of lower symmetry was looked for, except any that an order of spins or orbitals brings, so the crystal may be unstable against one.", "The values with spin–orbit coupling rest on a further run, with no atom moved. All the others leave it out. In our tests on six compounds, our DFT code and VASP differed by 0.01 eV per atom on average in the coupling's effect on the formation energy.", "The hull is built from a list of measured and predicted phases of these elements, in the same method. Most of those were relaxed by a learned potential and then loosely by DFT, which in a few left the potential's cell as it was.", "A label such as Te1 counts that element's sites, in the structure's order.", "The formation energy is relative to bcc Cs, fcc Yb, fcc Al and trigonal Te.", "Our list of phases has no other structure of this formula, so none was compared.", "r²SCAN binds trivalent Yb too weakly, by about 0.6 eV for each Yb atom beyond its usual error, and divalent YbCl₂ by 0.4, in our tests against measurement."], "caution": "Some of these results are doubtful; see the notes after them.", "structure": {"cell": {"a": 4.415, "b": 16.855, "c": 11.81}, "sites": [["Cs", "4c", 0, 0.2594, 0.25], ["Yb", "4a", 0, 0, 0], ["Al", "4c", 0, 0.5428, 0.25], ["Te", "4c", 0, 0.9454, 0.25], ["Te", "8f", 0, 0.3756, 0.5642]], "relaxed_in": "r²SCAN+rVV10", "before_relaxation": {"source": "a calculated one from the Open Quantum Materials Database", "space_group": "Cmcm", "cell": {"a": 4.44, "b": 17.458, "c": 12.199}, "sites": [["Cs", "4c", 0, 0.2552, 0.25], ["Yb", "4a", 0, 0, 0], ["Al", "4c", 0, 0.542, 0.25], ["Te", "4c", 0, 0.9458, 0.25], ["Te", "8f", 0, 0.3796, 0.5692]]}}, "values": {"formation_energy_eV_per_atom": -1.251, "energy_above_hull_meV_per_atom": 29, "cohesive_energy_eV_per_atom": 3.63, "band_gap_eV": 0.0, "states_at_fermi_level_per_eV_per_atom": null, "unenhanced_sommerfeld_coefficient_mJ_per_K2_per_mol_of_atoms": null, "density_g_per_cm3": 5.41, "volume_Å3_per_atom": 36.62, "magnetic_order": "none", "formation_energy_with_spin_orbit_eV_per_atom": -1.235, "band_gap_with_spin_orbit_eV": 0.0, "states_at_fermi_level_with_spin_orbit_per_eV_per_atom": null, "dimensions_of_bonding": 3, "is_polar": false, "nearest_neighbours_Å": {"Al–Te": 2.59, "Yb–Te": 3.09, "Cs–Te": 3.83}, "neighbours": {"Cs": "8 Te (2 at 3.83, 4 at 3.86 and 2 at 4.19 Å)", "Yb": "6 Te (2 at 3.09 and 4 at 3.14 Å) [YbTe₆ octahedron]", "Al": "4 Te (2 at 2.59 and 2 at 2.75 Å) [AlTe₄ tetrahedron, angles 107 to 116°]", "Te1": "2 Al at 2.75 Å (107° apart), 2 Yb at 3.09 Å and 2 Cs at 3.83 Å", "Te2": "1 Al at 2.59 Å, 2 Yb at 3.14 Å and 3 Cs (2 at 3.86 and 1 at 4.19 Å)"}, "shortest_distances_of_other_pairs_Å": {"Yb–Al": 3.76}, "lowest_mixture_of_other_formulas": [{"formula": "CsAlTe2", "space_group": "C2/c", "share_of_atoms": 0.667, "formation_energy_eV_per_atom": -1.0, "structure_is_from": "Alexandria"}, {"formula": "YbTe", "space_group": "Fm-3m", "share_of_atoms": 0.333, "formation_energy_eV_per_atom": -1.84, "structure_is_from": "the Materials Project"}], "energy_above_that_mixture_meV_per_atom": 29}, "notes_on_the_results": {"notes": ["Through its 6 Te, Yb shares edges with 2 Yb and 4 Al, and corners with 2 Yb (Yb–Te–Yb 145°). Through its 4 Te, Al shares edges with 4 Yb, and corners with 2 Al (Al–Te–Al 107°). That count leaves out Cs.", "The relaxation ended with a net 0.09 μB in its cell of 12 atoms, which counts as only a trace, so the final run had no spin.", "Any gap is under 0.05 eV, as the valence and conduction bands touch or nearly do. r²SCAN puts ytterbium's filled 4f states too high, which often closes a gap. In that functional the crystal's electrons nearly fill whole bands, so the real one may well be a semiconductor.", "No value is given for the states at the Fermi level or the Sommerfeld coefficient, since the states vary too steeply with energy there for an average to describe them."]}, "run_times": {"relaxation_and_ground_state": ["The learned potential PET-MAD, first guess at the structure, which DFT may not use (12 atoms): 8 s on 4 vCPUs (AMD EPYC).", "Our DFT code, r²SCAN+rVV10 single point, 2 runs (12 atoms): 17 s (96 k-points, light settings) and 56 s (24 k-points, spin-polarised) on 4 vCPUs (Intel Xeon).", "Our DFT code, r²SCAN+rVV10 single point (12 atoms, 96 k-points, spin-polarised, light settings): 13 s on 16 vCPUs (Intel Xeon).", "Our DFT code, r²SCAN+rVV10 relaxation, 2 runs (12 atoms): 13 s (240 k-points, 2 steps) and 1.9 min (96 k-points, spin-polarised, 7 steps) on 16 vCPUs (Intel Xeon).", "Our DFT code, r²SCAN+rVV10 single point with band energies (12 atoms, 120 k-points, bands at 118 k-points): 25 s on 16 vCPUs (Intel Xeon).", "Our DFT code, r²SCAN+rVV10 single point with density of states (12 atoms, 81 k-points, 648-point k-mesh for the density of states): 26 s on 16 vCPUs (Intel Xeon).", "Our DFT code, r²SCAN+rVV10+SOC single point with density of states (12 atoms, 81 k-points, 648-point k-mesh for the density of states): 2.2 min on 16 vCPUs (Intel Xeon).", "Together these used 92 vCPU-minutes."]}}